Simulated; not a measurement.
{"formula": "Pd2AuIn2", "space_group": "Cmc2_1", "property": "Bader charges", "method": {"name": "r²SCAN, with Bader's analysis of the density", "program": "our DFT code", "known_error": "In our tests on over 100 crystals, our DFT code's and VASP's mean charges of an element differed by 0.01 e in the median, and by about 0.3 e at most, in perchlorates, where our DFT code's match a calculation with all the electrons."}, "notes": ["Sites are numbered by element in the order of the structure's list, and are given only where an element's atoms differ by 0.05 e or more.", "A Bader charge is not an oxidation state: in a salt it's usually smaller, and in an alloy it also counts how the atoms share the space.", "Our own script averages the atoms' charges, and gives any maximum of the density on a bond between two like atoms of a non-metal or metalloid to those atoms.", "Electrons between the atoms, as in an electride, count as an atom's unless the density has a maximum there.", "The values leave out spin–orbit coupling."], "structure": {"cell": {"a": 4.373, "b": 14.863, "c": 5.563}, "sites": [["Pd", "4a", 0, 0.0302, 0], ["Pd", "4a", 0, 0.1634, 0.4567], ["Au", "4a", 0, 0.3714, 0.2784], ["In", "4a", 0, 0.2162, 0.9775], ["In", "4a", 0, 0.4347, 0.7852]], "relaxed_in": "r²SCAN", "starting_structure": "a calculated one from the Alexandria database"}, "values": {"mean_charges_e": {"Pd": -0.42, "Au": -0.63, "In": 0.74}, "charges_of_unlike_sites_e": {"Pd1": -0.36, "Pd2": -0.49}, "mean_basin_volumes_Å3": {"Pd": 18.2, "Au": 20.7, "In": 16.6}}, "ground_state": {"method": "r²SCAN", "program": "our DFT code", "energy_above_hull_meV_per_atom": 30, "magnetic_order": "none"}, "run_times": {"this_property": ["Our DFT code, r²SCAN single point with Bader charges (10 atoms, 480 k-points): 63 s on 4 vCPUs (AMD EPYC)."]}}